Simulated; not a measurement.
{"material": "AlN with Zn on 16.7% of the cation sites and Hf on 16.7% of the cation sites, as a (0001) film at -3% biaxial strain", "wanted": "its permittivity, stiffness and piezoelectric constants", "series": ["AlN with 8 X on cation sites and 8 Hf on cation sites, in a cell of 48 formula units, as a film at -3% strain: the element X changes", "AlN with 8 Zn on cation sites and 8 X on cation sites, in a cell of 48 formula units, as a film at -3% strain: the element X changes", "AlN with n Zn on cation sites and n Hf on cation sites, in a cell of 48 formula units, as a film at -3% strain: the number n changes", "AlN with 8 Zn on cation sites and 8 Hf on cation sites, in a cell of 48 formula units, as a film: the strain changes"], "method": "Plane-wave PAW DFT in our DFT code, at 0 K, in a neutral periodic cell of 48 formula units, Al32Zn8Hf8N48, with a smooth cutoff centred at 570 eV (510 in HSE06). Structures were searched with the learned potential PET-MAD, and relaxed on the forces of r²SCAN+rVV10. The cations are in one fixed quasi-random arrangement. The film is a bulk cell with no surfaces, whose plane is held at this strain from the same composition's stress-free wurtzite phase (positive is tensile). Its height is free. Values in r²SCAN, PBEsol and LDA are each relaxed again in that functional, on its own lattice. Gaps are between the last filled and the first empty level on four k-points that include Γ, after a search for lower electronic states, and HSE06's are on the r²SCAN+rVV10 structures. Optical permittivities and Born charges are by perturbation theory, on k-points that our DFT code refines. The ions' harmonic response, the stiffness and the Berry phases are by finite differences on the k-point (¼, ¼, ¼).", "definitions": "Permittivities are relative and at fixed strain, stiffnesses are at fixed field, and piezoelectric constants are the proper ones. All are those of one domain, with no part from moving walls, hopping defects or a change of phase. Axis 3 is c, from a cation to the anion that it bonds along c, and the tensors are averaged about it. d33f = e33/C33 and e31f = e31 − e33·C13/C33 are a clamped film's, kt² = e33²/(e33² + ε₀·ε33·C33), and the sound speed is the longitudinal one at open circuit. Stiffnesses are the slopes of the stress in the strained state, and C13 is that of σ3. The effective polar frequency is that at which one vibration with all the Born charges' strength would give the ions' part of the permittivity. The shifts are means along axis 3, for a field or a strain along it, and linearity is tested only there. Coordinations are Hoppe's effective ones.", "known_errors": ["Mean errors of r²SCAN+rVV10 against measurements at room temperature, with marks that were set beforehand: undoped wurtzites' stiffness, 5% on 15 values (mark 10%); undoped wurtzites' piezoelectric constants, 17% on 6 values (mark 20%); undoped wurtzites' static permittivity, 8% on 5 values (mark 15%); AlScN's stiffness, 5% on 14 values (mark 10%) and 8% on 6 changes with doping (mark 50%); AlScN's piezoelectric constants e, 10% on 11 values (mark 20%) and 22% on 2 changes with doping (mark 50%); AlScN's piezoelectric constants d, 13% on 7 values (mark 30%); d33 in wurtzite alloys other than AlScN, 57% on 4 values (mark 30%), which misses; their gain in d33, 37% on 6 changes with doping (mark 50%); AlN alloys' coupling, 36% on 7 values (mark 30%) and 65% on 2 changes with doping (mark 50%), which misses; AlN alloys' sound speed, 6% on 5 values (mark 7%) and 20% on 3 changes with doping (mark 50%); AlN alloys' static permittivity, 19% on 8 values (mark 20%); wurtzites' optical permittivity, 12% on 11 values (mark 10%) and 37% on 5 changes with doping (mark 50%), which misses.", "For AlN and its alloys alone, the sizes were off by these amounts: static permittivity −35 to +15% (9 values); constants e −13 to +24% (14 values); constants d −22 to +28% (9 values); coupling −4 to +94% (7 values); stiffness −16 to +14% (19 values); optical permittivity −6 to −3% (3 values).", "Most alloys' measured values are films' or resonators', and laboratories differ by up to about half, so that error may not all be the method's. Strained films, GaN's piezoelectric constants and hosts other than AlN, GaN and ZnO weren't checked against measurements.", "Against denser k-meshes, in three alloys, the semilocal permittivities, stiffnesses and e33 moved by 0.2% at most, and the shears' e by under 2%.", "In 8 polar cells VASP, along our DFT code's patterns of shifts, differed on average by 12.6% in the ions' part of ε33, 1.2% in e33 and 0.3% in C33.", "In 12 nitride alloys, the standard deviation between two or three quasi-random arrangements was 0 to 8% in e33, 1 to 12% in d33f and 0 to 5% in ε33."], "phases": {"wurtzite": {"static_permittivity_33": {"r²SCAN+rVV10": 11.52, "r²SCAN": 11.5, "PBEsol": 12.26, "LDA": 12.1}, "static_permittivity_11": {"r²SCAN+rVV10": 9.27, "r²SCAN": 9.26, "PBEsol": 9.92, "LDA": 9.75}, "optical_permittivity_33": {"r²SCAN+rVV10": 5.31, "r²SCAN": 5.28, "PBEsol": 5.84, "LDA": 5.77}, "optical_permittivity_11": {"r²SCAN+rVV10": 5.07, "r²SCAN": 5.04, "PBEsol": 5.56, "LDA": 5.51}, "e33_C_per_m2": {"r²SCAN+rVV10": 1.4, "r²SCAN": 1.3, "PBEsol": 1.45, "LDA": 1.58}, "e31_C_per_m2": {"r²SCAN+rVV10": -0.77, "r²SCAN": -0.76, "PBEsol": -0.78, "LDA": -0.78}, "e15_C_per_m2": {"r²SCAN+rVV10": -0.55, "r²SCAN": -0.52, "PBEsol": -0.56, "LDA": -0.59}, "d33f_pm_per_V": {"r²SCAN+rVV10": 4.14, "r²SCAN": 3.85, "PBEsol": 4.61, "LDA": 4.79}, "e31f_C_per_m2": {"r²SCAN+rVV10": -1.31, "r²SCAN": -1.25, "PBEsol": -1.36, "LDA": -1.43}, "thickness_coupling_kt2_percent": {"r²SCAN+rVV10": 5.4, "r²SCAN": 4.7, "PBEsol": 5.8, "LDA": 6.6}, "C33_GPa": {"r²SCAN+rVV10": 337, "r²SCAN": 336, "PBEsol": 314, "LDA": 329}, "C11_GPa": {"r²SCAN+rVV10": 351, "r²SCAN": 351, "PBEsol": 328, "LDA": 343}, "C12_GPa": {"r²SCAN+rVV10": 170, "r²SCAN": 167, "PBEsol": 162, "LDA": 171}, "C13_GPa": {"r²SCAN+rVV10": 129, "r²SCAN": 127, "PBEsol": 127, "LDA": 135}, "C44_GPa": {"r²SCAN+rVV10": 77, "r²SCAN": 78, "PBEsol": 70, "LDA": 72}, "sound_speed_along_c_km_per_s": {"r²SCAN+rVV10": 8.03, "r²SCAN": 8.01, "PBEsol": 7.78, "LDA": 7.9}, "gap_eV": {"r²SCAN+rVV10": 2.13, "r²SCAN": 2.16, "PBEsol": 1.76, "LDA": 1.73, "HSE06": 2.91}, "lattice_constants_A": {"r²SCAN+rVV10": [3.117, 5.186], "r²SCAN": [3.122, 5.195], "PBEsol": [3.122, 5.194], "LDA": [3.097, 5.15]}, "what_explains_them_in_r²SCAN+rVV10": {"c_over_a": 1.664, "mean_u": 0.3749, "least_and_most_buckling_of_a_column_A": [0.47, 0.74], "volume_per_cation_site_A3": 21.82, "density_g_per_cm3": 5.528, "by_element": {"Al": {"coordination": 3.9, "bond_A": 1.875, "bader_charge_e": 2.5, "born_charge_11_33_e": [2.63, 2.73], "shift_against_N_pm_per_MV_per_cm": 0.21, "shift_against_N_pm_per_percent_of_strain": 0.68}, "Zn": {"coordination": 3.9, "bond_A": 2.008, "bader_charge_e": 1.09, "born_charge_11_33_e": [1.75, 1.93], "shift_against_N_pm_per_MV_per_cm": 0.26, "shift_against_N_pm_per_percent_of_strain": 0.75}, "Hf": {"coordination": 3.9, "bond_A": 2.021, "bader_charge_e": 2.3, "born_charge_11_33_e": [3.69, 3.92], "shift_against_N_pm_per_MV_per_cm": 0.39, "shift_against_N_pm_per_percent_of_strain": 2.25}, "N": {"coordination": 3.8, "bond_A": 1.911, "bader_charge_e": -2.23, "born_charge_11_33_e": [-2.66, -2.8]}}, "mean_stress_in_the_plane_GPa": -11.6, "effective_polar_frequency_11_33_per_cm": [616, 532], "ions'_part_of_the_permittivity_33": {"linear": 6.21, "between fields of ±1 MV/cm": 6.2}, "with_the_ions_clamped": {"e33_C_per_m2": -0.77, "C33_GPa": 469}, "ions'_part_of_e33_C_per_m2": {"linear": 2.17, "between strains of ±0.5%": 2.17}}}}, "changes": {"from": "AlN with Zn on 16.7% of the cation sites and Hf on 16.7% of the cation sites, as a (0001) film at 0% biaxial strain", "the wurtzite phase's static permittivity along c": {"r²SCAN+rVV10": -1.39, "r²SCAN": -1.48, "PBEsol": -1.66, "LDA": -1.5, "methods_agree_on_the_sign": "yes"}, "the wurtzite phase's e33, in C/m²": {"r²SCAN+rVV10": -0.71, "r²SCAN": -0.73, "PBEsol": -0.77, "LDA": -0.74, "methods_agree_on_the_sign": "yes"}, "the wurtzite phase's d33 with its plane clamped, in pm/V": {"r²SCAN+rVV10": -3.81, "r²SCAN": -3.8, "PBEsol": -4.51, "LDA": -4.29, "methods_agree_on_the_sign": "yes"}, "the wurtzite phase's thickness coupling kt², in %": {"r²SCAN+rVV10": -7.4, "r²SCAN": -7.2, "PBEsol": -8.3, "LDA": -8.3, "methods_agree_on_the_sign": "yes"}, "the wurtzite phase's C33, in GPa": {"r²SCAN+rVV10": 71, "r²SCAN": 71, "PBEsol": 71, "LDA": 73, "methods_agree_on_the_sign": "yes"}}, "r²SCAN+rVV10_structure_of_the_wurtzite_phase": {"cell_A": [[9.352, 0.0, 0.0], [0.0, 10.798, 0.0], [0.0, 0.0, 10.372]], "fractional_positions": {"Al": "0.9927 0.0091 0.9969; 0.1658 0.2421 0.9986; 0.0029 0.1625 0.2471; 0.9949 0.0071 0.4998; 0.1627 0.2465 0.5023; 0.9991 0.1681 0.7477; 0.1660 0.4099 0.7487; 0.9990 0.6748 0.2626; 0.1624 0.9293 0.2493; 0.9984 0.4986 0.5153; 0.9881 0.6668 0.7480; 0.1634 0.9324 0.7518; 0.3290 0.1657 0.2539; 0.5025 0.4050 0.2494; 0.5057 0.2432 0.4982; 0.3363 0.4924 0.9987; 0.5049 0.7544 0.9888; 0.5014 0.9275 0.2534; 0.5119 0.7577 0.5071; 0.4987 0.9170 0.7459; 0.8305 0.2404 0.9903; 0.6687 0.1577 0.2542; 0.6686 0.9984 0.4989; 0.8340 0.2449 0.5064; 0.6666 0.1615 0.7394; 0.8271 0.4120 0.7457; 0.6607 0.5003 0.9891; 0.8357 0.9245 0.2537; 0.6723 0.4991 0.5120; 0.8334 0.7558 0.5068; 0.6663 0.6682 0.7504; 0.8330 0.9202 0.7485", "Zn": "0.1681 0.4064 0.2563; 0.3405 0.9989 0.0033; 0.3394 0.0079 0.4988; 0.3331 0.1622 0.7405; 0.5021 0.4105 0.7482; 0.3385 0.6694 0.7591; 0.6675 0.9917 0.9984; 0.8220 0.7607 0.9997", "Hf": "0.9976 0.4937 0.9963; 0.1555 0.7629 0.9848; 0.1744 0.7631 0.5167; 0.5019 0.2400 0.9964; 0.3318 0.6681 0.2319; 0.3397 0.4920 0.5033; 0.8363 0.4082 0.2579; 0.6691 0.6706 0.2494", "N": "0.9971 0.0025 0.1837; 0.1639 0.2397 0.1815; 0.9964 0.1696 0.4320; 0.1540 0.4154 0.4485; 0.9968 0.0052 0.6818; 0.1535 0.2530 0.6813; 0.9985 0.1726 0.9335; 0.1764 0.4087 0.9343; 0.9985 0.5145 0.1943; 0.1507 0.7615 0.1898; 0.9990 0.6647 0.4476; 0.1514 0.9246 0.4293; 0.9970 0.4991 0.6982; 0.1520 0.7589 0.7135; 0.9874 0.6615 0.9268; 0.1561 0.9371 0.9311; 0.3328 0.0005 0.2024; 0.5039 0.2417 0.1986; 0.3319 0.1847 0.4331; 0.5227 0.4113 0.4308; 0.3312 0.9848 0.6854; 0.5106 0.2436 0.6749; 0.3235 0.1688 0.9354; 0.4989 0.4195 0.9439; 0.3441 0.4879 0.1852; 0.5038 0.7660 0.1762; 0.3479 0.6726 0.4332; 0.5136 0.9112 0.4321; 0.3218 0.4989 0.6925; 0.5087 0.7515 0.6842; 0.3366 0.6615 0.9681; 0.4990 0.9078 0.9246; 0.6694 0.9986 0.1972; 0.8331 0.2380 0.1786; 0.6735 0.1645 0.4361; 0.8361 0.4154 0.4544; 0.6678 0.9972 0.6809; 0.8334 0.2485 0.6864; 0.6766 0.1637 0.9199; 0.8192 0.4074 0.9339; 0.6628 0.4925 0.1789; 0.8438 0.7590 0.2004; 0.6724 0.6642 0.4469; 0.8361 0.9172 0.4391; 0.6760 0.5065 0.6885; 0.8309 0.7531 0.6871; 0.6590 0.6610 0.9351; 0.8459 0.9227 0.9266"}}, "run_times": ["one phase's search with PET-MAD, and its r²SCAN+rVV10 relaxations in our DFT code (96 atoms): 194 s on 4 vCPUs (AMD EPYC).", "one phase's search with PET-MAD, and its r²SCAN+rVV10 relaxations in our DFT code (96 atoms): 160 s on 8 vCPUs (AMD EPYC).", "one phase's r²SCAN+rVV10 relaxations in our DFT code as a clamped film, with starts and steps from PET-MAD (96 atoms): 389 s on 8 vCPUs (Intel Xeon).", "r²SCAN+rVV10 relaxations and responses to fields and strains, for 1 phase, in our DFT code (96 atoms): 2,317 s on 16 vCPUs (Intel Xeon).", "the phases relaxed again in r²SCAN, in our DFT code, with steps from PET-MAD (96 atoms): 66 s on 8 vCPUs (AMD EPYC).", "r²SCAN relaxations and responses to fields and strains, for 1 phase, in our DFT code (96 atoms): 924 s on 16 vCPUs (Intel Xeon).", "the phases relaxed again in PBEsol, in our DFT code, with steps from PET-MAD (96 atoms): 142 s on 8 vCPUs (Intel Xeon).", "PBEsol relaxations and responses to fields and strains, for 1 phase, in our DFT code (96 atoms): 910 s on 16 vCPUs (Intel Xeon).", "the phases relaxed again in LDA, in our DFT code, with steps from PET-MAD (96 atoms): 184 s on 8 vCPUs (Intel Xeon).", "LDA relaxations and responses to fields and strains, for 1 phase, in our DFT code (96 atoms): 651 s on 16 vCPUs (Intel Xeon).", "HSE06 single points in our DFT code, with a search for lower electronic states (96 atoms): 216 s on 16 vCPUs (Intel Xeon)."]}